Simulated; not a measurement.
{"material": "amorphous Si₇₈Al₂₂ oxynitride with 76% N", "nominal_atomic_percent": {"Al": 9.28, "N": 43.93, "O": 13.87, "Si": 32.92}, "how_its_cells_were_made": "The learned potential PET-MAD-S 1.6 cooled 6 melts of about 102 atoms (starting temperature 3800 to 4200 K) at 84 to 92 K/ps, with its pressure corrected to DFT's, to 45% of their starting temperature, and then to 300 K in a few ps. VASP, in r²SCAN+rVV10 without spin, then relaxed each glass's atoms and volume at 0 K. Springs kept the hot anions from pairing. So fast a quench leaves more disorder than a real glass has, and the composition may really crystallise or unmix.", "cells": 6, "density": {"method": "The volume that VASP's r²SCAN+rVV10 gave after the learned potential's quench.", "known_error": "It was 4% from the measured density (root mean square) in 45 oxide glasses and dense films.", "g_per_cm3": 2.99}, "thermal_conductivity": {"method": "Calculated by the harmonic theory of Allen and Feldman, in r²SCAN+rVV10 without spin, by our plane-wave PAW DFT code. That relaxed each cell's atoms again at its volume, to 0.003 eV/Å, and found its force constants by perturbation theory, at 500 eV and Γ. They were interpolated to 4×4×4 wavevectors, with the long-ranged forces of the Born charges. A mode's diffusivity sums its couplings to the others by the heat flux, and we gave that sum's delta function a Gaussian's standard deviation of 1.7 to 1.8 meV, which is four spacings of the lower half of the modes. The modes have Bose–Einstein statistics, and the structure is frozen at every temperature. Anharmonicity, the long free paths of sound waves, any electrons' heat and a film's interfaces are left out.", "known_error": "It usually reads low, and it failed its check on films. For about 55 bulk oxide glasses at room temperature, it gave a median 0.8 of the measured value, and 0.65 to 1.1 for eight in ten. About a quarter of those were measured as diffusivities, which we multiplied by our own heat capacities. For 19 oxide and nitride films the median was 0.8 too, but that range was 0.5 to 1.6, and it predicted the changes between one laboratory's films no better than assuming none. In–Zn and In–Ga–Zn oxides read 0.45 to 0.75, and no oxide of Hf or Zr could be checked. Other temperatures are nearly unchecked, and the cold values can be much lower still, as Si₃N₄'s was at 100 K.", "numerical_tests": "In tests on three to fourteen oxide cells each, other k-points, a higher cutoff or HSE06 moved the value at 300 K by under 2%. Twice the atoms moved Al₂O₃'s by 2%, and SiO₂'s by −1 ± 8%. VASP's force constants, with our own sum, agreed within 3% in two cells.", "cautions": ["Some of these results are doubtful; see the notes after them."], "at_300_k_w_per_m_k": 1.37, "its_standard_error_over_the_cells": 0.02, "by_cell_at_300_k_w_per_m_k": {"1": 1.34, "2": 1.45, "3": 1.38, "4": 1.36, "5": 1.39, "6": 1.32}, "thermal_diffusivity_at_300_k_mm2_per_s": 0.649, "by_temperature_w_per_m_k": {"100 K": 0.503, "150 K": 0.816, "200 K": 1.06, "250 K": 1.24, "300 K": 1.37, "400 K": 1.56, "500 K": 1.66, "600 K": 1.73}, "notes_on_the_results": {"cautions": ["In every cell, halving or doubling the Gaussian changes the value at 100 K by 12 to 18%."]}}, "minimum_thermal_conductivity": {"method": "Cahill and Pohl's formula, for comparison, with the speeds of sound from Voigt's averages of VASP's r²SCAN+rVV10 elastic constants. For those a learned potential proposed how the ions follow a strain.", "known_error": "For about 75 oxides and nitrides, the value at 300 K was a median 1.0 times the measured one, and 0.7 to 1.6 for eight in ten. Such cells' Young's moduli average about a fifth under the measured ones, so the speeds are probably a tenth low.", "longitudinal_and_transverse_speeds_km_per_s": [9.38, 5.46], "at_300_k_w_per_m_k": 1.5, "at_high_temperature_w_per_m_k": 2.3}, "thermodynamics": {"method": "Our harmonic sums over the same r²SCAN+rVV10 modes of our DFT code, at constant volume.", "known_error": "They weren't checked against measurements. They leave out anharmonicity, expansion, the glass transition and the configurational entropy.", "heat_capacity_j_per_g_k": {"100 K": 0.177, "150 K": 0.333, "200 K": 0.476, "250 K": 0.601, "300 K": 0.706, "400 K": 0.863, "500 K": 0.966, "600 K": 1.03}, "vibrational_entropy_at_300_k_j_per_k_and_mole_of_atoms": 10.8, "zero_point_energy_mev_per_atom": 107.0}, "vibrations": {"method": "Our sums over the same harmonic r²SCAN+rVV10 modes and Allen–Feldman diffusivities of our DFT code, with the cells pooled. A participation ratio is 1 where all atoms share a mode's energy equally.", "known_error": "They weren't checked against measurements. In four cells of various glasses, VASP's wavenumbers agreed within about 5 cm⁻¹ (root mean square). So small a cell describes the lowest band poorly, and overstates a localised mode's participation ratio.", "columns": ["per cent of the modes", "their mean diffusivity in mm²/s", "per cent of the conductivity at 300 K", "their mean participation ratio at Γ", "per cent of the infrared intensity at Γ, by the Born charges of every cell"], "by_wavenumber_per_cm": {"0 to 100": [1.1, 2.454, 7.1, 0.18, 0.1], "100 to 200": [7.9, 0.985, 20.1, 0.44, 0.8], "200 to 300": [12.4, 0.766, 22.8, 0.47, 1.7], "300 to 400": [13.5, 0.71, 20.6, 0.48, 3.4], "400 to 500": [12.1, 0.576, 13.0, 0.48, 7.3], "500 to 600": [8.9, 0.478, 6.7, 0.43, 6.9], "600 to 700": [9.1, 0.363, 4.2, 0.37, 9.2], "700 to 800": [8.6, 0.236, 2.1, 0.29, 17.3], "800 to 900": [8.6, 0.217, 1.5, 0.24, 19.6], "900 to 1000": [7.2, 0.24, 1.0, 0.19, 17.6], "1000 to 1100": [5.9, 0.25, 0.7, 0.15, 9.5], "1100 to 1200": [3.7, 0.21, 0.3, 0.09, 5.3], "1200 to 1300": [0.9, 0.081, 0.0, 0.03, 1.2], "1300 to 1400": [0.1, 0.02, 0.0, 0.02, 0.1]}}, "dielectric_response": {"method": "Perturbation theory in r²SCAN+rVV10 by our DFT code, on a shifted 2×2×2 mesh, with the ions' part from the harmonic modes at Γ. One soft mode can dominate that part in a cell, so these are medians over every cell.", "known_error": "These weren't themselves checked against measurements. In 356 oxide cells both constants were a median 2% above those of a method in VASP, whose static constant erred by about 25% against measured oxides. That one was 1.6 to 1.8 times too high for five of nine films with much La or Zr, and only 0.4 to 0.6 of the four highest measured constants, those of Nb₂O₅, SrTa₂O₆, LaLuO₃ and a bismuth borate.", "electronic_dielectric_constant": 3.74, "static_dielectric_constant": 8.44, "mean_born_charges_e": {"Al": 2.79, "N": -2.38, "O": -2.04, "Si": 3.25}}, "run_times": ["r²SCAN+rVV10 relaxation, perturbation theory with a field and Allen–Feldman sums in our DFT code, 6 runs (97 to 104 atoms): 315 to 372 s each on 16 vCPUs (AMD EPYC)."]}